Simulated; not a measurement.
{"formula": "BaBiF6", "space_group": "R-3m", "property": "band gap", "method": {"name": "HSE06, without phonons or spin–orbit coupling, but for the values that name the coupling", "program": "dft", "known_error": "We have no test on such magnets, and in our tests on 44 magnetic insulators of 3d metals HSE06 missed the measured gap by 0.7 eV on average."}, "notes": ["Whether the gap is direct is judged in the zone of the magnetic cell, which is twice as large as the crystal's primitive cell and folds its bands.", "That is with the moments along c, and is only an estimate, since a magnet's band edges may be other states in the two methods.", "The remaining notes are on the crystal's structure and ground state.", "r²SCAN can choose the wrong magnetic order, or give one to a crystal that really has none."], "caution": "The crystal's structure or ground state is in some doubt; see the notes after the results.", "structure": {"cell": {"a": 7.662, "c": 7.733}, "sites": [["Ba", "3a", 0, 0, 0], ["Bi", "3b", 0, 0, 0.5], ["F", "18h", 0.1227, 0.8773, 0.6783]], "relaxed_in": "r²SCAN", "starting_structure": "a calculated one from the Alexandria database"}, "values": {"band_gap_eV": 1.25, "gap_type": "indirect", "least_direct_gap_eV": 1.59, "band_gap_with_spin_orbit_eV": 1.25, "sizes_of_the_largest_moments_within_atomic_spheres_μB": {"Bi": 0.15, "F": 0.12}}, "ground_state": {"method": "r²SCAN", "program": "dft", "energy_above_hull_meV_per_atom": 97, "band_gap_eV": 0.35, "band_gap_with_spin_orbit_eV": 0.35, "magnetic_order": "antiferromagnetic"}, "notes_on_the_results": {"notes": ["Spin–orbit coupling doesn't change the gap in r²SCAN on this structure, and so is taken not to change HSE06's.", "The coupling changes the ground state's gap by at most a third, and on average narrows its direct gaps by under a third of the least one, so the bands are taken not to be inverted by it.", "The remaining notes are on the crystal's structure and ground state.", "By the formula's charges, its Bi has a partly filled s shell, so in the real crystal those ions may split into two valences, and have no moments. In our tests the lowest forms of BaBiO₃, SrBiO₃ and BiO₂ had two Bi sites and no moments."]}, "run_times": {"this_property": ["HSE06 single point with band energies (16 atoms, 30 k-points, bands at 5 k-points, spin-polarised): 60 s on 16 vCPUs (AMD EPYC)."]}}